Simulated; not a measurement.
{"formula": "Sr", "space_group": "Fm-3m", "property": "sound speeds, the Debye temperature, and rough estimates of the thermal conductivity", "method": {"name": "Christoffel's equation for sound, starting from the crystal as relaxed in vdW-DF3-opt2", "program": "VASP 6.6.1", "run_in": "vdW-DF3-opt2", "by_quantity": ["Debye temperature, longitudinal speed of sound, transverse speed of sound: vdW-DF3-opt2, from the elastic constants"], "in_general": "The elastic constants, from strained cells in the ground state's own method, give the speeds and the Debye temperature. Cahill's model gives the conductivity of a glass, and Slack's formula a rough one for the crystal, with no scattering calculated and the anharmonicity guessed from Poisson's ratio. In our test on 51 measured crystals, with r²SCAN's elastic constants, Slack's was typically off by a factor of 2.6, either way. The ground state's own program gives the stresses. Our own scripts fit the elastic constants to them, and apply the published formulas."}, "values": {"longitudinal_sound_speed_of_a_polycrystal_in_km/s": 2.84, "shear_sound_speed_of_a_polycrystal_in_km/s": 1.62, "Debye_mean_of_the_sound_speeds_in_km/s": 1.66, "highest_sound_speed_in_any_direction_in_km/s": 3.46, "lowest_sound_speed_in_any_direction_in_km/s": 0.88, "acoustic_impedance_of_a_polycrystal_in_MRayl": 8.0, "Debye_temperature_from_the_elastic_constants_in_K": 133, "least_lattice_thermal_conductivity_at_300_K_by_Cahill's_model_in_W/(m_K)": 0.24, "lattice_thermal_conductivity_at_300_K_by_Slack's_formula_in_W/(m_K)": null}, "structure": {"cell": {"a": 5.918}, "sites": [["Sr", "4a", 0, 0, 0]], "relaxed_in": "vdW-DF3-opt2", "starting_structure": "a measured one from the Crystallography Open Database"}, "notes_on_the_results": {"notes": ["Sound, from the elastic constants by VASP's vdW-DF3-opt2: in a polycrystal 2.84 km/s lengthwise and 1.62 in shear, from a bulk modulus of 12.8 GPa, a shear modulus of 7.4 GPa and a density of 2.81 g/cm³. Its acoustic impedance is 8.0 MRayl.", "The three waves' speeds in km/s are 2.37, 2.36 and 2.36 along a. Over all directions they range from 0.88 to 3.46.", "Debye temperature: 133 K, from a mean speed of 1.66 km/s, which is over the single crystal's directions and weights the slowest waves most.", "Cahill's model gives 0.24 W/(m K) at 300 K for the conductivity that its lattice would have as a glass, which is roughly the least that it could have.", "In vdW-DF3-opt2 it is a metal, whose electrons carry and scatter heat, so Slack's estimate is left out."]}, "run_times": {"this_calculation": ["The learned potential PET-OMat, finite-difference Hessian to precondition DFT's relaxation, 2 runs (1 atom): 1 s each on 4 vCPUs (Intel Xeon).", "VASP, vdW-DF3-opt2 relaxation in a fixed cell for the elastic constants, 2 runs (1 atom, 20×20×20 k-mesh, 1 step): 55 to 65 s each on 16 vCPUs (Intel Xeon).", "Together these used 32 vCPU-minutes."]}}